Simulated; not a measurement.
{"step": "Al(CH3)2Cl* → Al(CH3)2* + Cl*", "covered_by": "(Cp)*, 7 in the cell, or 3.8 a nm²", "abbreviations": {"Cp": "cyclopentadienyl, C5H5"}, "face": "θ-CuAl₂(001)", "about": "Part of a network of reactions for the thermal atomic layer deposition of CuAl2 on itself. The slab was cut from the crystal at rev-vdW-DF2's lattice (a = 6.044, c = 4.870 Å), and is 7.1 Å thick, with its lowest 55% of atoms held and Al outermost. In rev-vdW-DF2 it had the lowest surface energy of 29 endings of 9 low-index faces that aren't polar, each in its smallest cell, at chemical potentials midway between those of the film's equilibria with its two neighbouring solids. In rev-vdW-DF2's tests of this slab with Cl, CO and an adatom, a finer k-mesh than the energies' moved an energy of adsorption by up to 0.07 eV (5.8%), a wider cell (where the site was the same) by 0.02 eV (1.8%), and more held layers by 0.10 eV (8.0%), where the percentages are of those energies' mean size. The film is taken to be this form of the crystal, though it may grow in another, or be amorphous.", "method": "Plane-wave PAW DFT in our DFT code. rev-vdW-DF2 made the structures and vibrations, from starts that learned potentials proposed, and r²SCAN+rVV10, optB88-vdW and RPBE are single points on those structures. optB88-vdW is close kin to rev-vdW-DF2, so their agreement shows little. RPBE has no dispersion, so it binds large fragments too weakly, to the slab and to each other. A star marks what is adsorbed. Energies are electronic, with no zero-point energy unless they say so. PET-MAD ran with D3 dispersion. The slab is Al80Cu30, with its lowest 60 atoms held, in a cell of 1.83 nm² by 27.5 Å, with a dipole correction. Its k-mesh is 2×2 shifted for structures and 3×3 for energies, which are extrapolated from a Gaussian smearing of 0.2 eV. Each energy had a search for lower electronic states. rev-vdW-DF2's also tested for a magnet, and the other methods have spin only where it found one. In a bond or a structure the slab's atoms are marked (s) and the layer's (l), and z is from the slab's highest atom under the layer alone. Atoms count as bonded within 1.22 times the sum of their covalent radii plus 0.1 Å, and hollows of different stacking aren't told apart. Wavenumbers are with the slab held still, so by the reduced mass the stretch of a bond to one of its atoms is too low, by up to about half where that atom is much the lighter. The layer is held still too, so the stretch of a heavy atom's bond to one of its light atoms can be several times too low. The layer's copies are spectators, and whatever the equation names is added to them. Every structure has that same count, which stay whole on the slab but are arranged anew, and its energy is taken against the layer alone, as its own search arranged it, which needn't be the lowest way. What is added can squeeze the spectators into the rest of a small cell, which can cost more than on a wide face at this coverage. Only a metal atom that is added, bare or in a complex, may bond to spectators, and not if one of its ligands is their like. Any other bond to one counts as another species, and so as another step. Whether such a layer would form, or last at a process's temperature, isn't tested here. Each reactant and product is at its lowest found, in a cell of its own with the whole layer. But Al(CH3)2Cl* was sought by landing the free molecule, so a lower form may lie behind a barrier. A path may pass through such a form, and the values still count from the given one.", "the_layer_alone_in_rev-vdW-DF2": {"copies_by_their_bonds": {"C to 1 Al (×3)": 3, "C to 1 Al (×2)": 2, "C to 1 Al": 2}, "it_rebuilds_the_face": "It moves atoms of the slab by up to about 0.9 Å."}, "search": "The learned potential PET-MAD began 18 scans and 40 guesses with the bonds half made, tried tops in 64 further arrangements of the spectators, and refined the lowest. Another search began from a low pose of Al(CH3)2Cl* that DFT had relaxed, and DFT also tried pulling that apart. DFT tried only the lowest few paths, and a lower one may exist. Moves between sites, of the spectators too, are taken to be faster than the step.", "known_errors": ["Against 15 barriers of small molecules on Ru, Rh, Ir and NiAl, derived from measurements (three are those of functionals that match molecular beams, one of them RPBE), the mean absolute error was 0.41 eV (46% of the mean size) in rev-vdW-DF2, 0.50 (55%) in r²SCAN+rVV10, 0.35 (39%) in optB88-vdW and 0.16 (18%) in RPBE. On average rev-vdW-DF2 put the 7 from the gas 0.56 eV (77%) too low, the 5 splittings on the surface 0.29 eV (31%) too low and the 3 recombinations 0.28 eV (22%) too high. In rev-vdW-DF2, 29 differences between them of over 0.2 eV (0.87 on average) were 58% off, and 86% had the right sign. So rev-vdW-DF2 missed our pass mark (0.2 eV and 25%, with differences under 50% off and 85% right in sign). RPBE met it. Trends between faces are barely tested. No measured case had a halogen, a precursor or a large ligand, or was on Mo or a silicide.", "In all 26 whole reactions that were checked against tabulated enthalpies (of metal halides, carbonyls and RuO₄), all four methods put the way from the gaseous precursor to the film too far uphill, by a mean 1.6 to 1.9 eV a molecule (47% to 57% of the mean size). Their spread doesn't show this error, and how it's shared among the steps is unknown.", "That check is of clean faces. Among spectators only two values were checked, water's binding among O on Ru and CO's barrier to burning among O on Rh (with 0.44 of a layer, against the measured 0.5), and the mean absolute error was 0.18 eV (20% of the mean size) in rev-vdW-DF2, 0.33 (37%) in r²SCAN+rVV10, 0.18 (21%) in optB88-vdW and 0.27 (30%) in RPBE. These are too few for a pass.", "A lower arrangement may exist. A fragment that is no step's reactant has seldom had such a start.", "Of 161 random states and tops on covered faces, a search twice as long from another seed found one lower by over 0.1 eV for 29 (18%), by 1.12 eV at most, and only a higher one for 25. It found one for 1 of the 2 that had none.", "In 14 random cases with no spin in the narrower cells, VASP's r²SCAN+rVV10 gave the saddles' heights over their two ends within 0.008 eV of this program's on average (1.0% of their mean size), and 0.04 eV at worst."], "outcome": "On the lowest proposed path DFT couldn't converge this step's saddle, so the barrier is only an estimate, which may be too high or too low. The top is no stationary point: DFT relaxed it with its reacting coordinates held where PET-MAD's path was highest, and with springs on any other bond within the adsorbate that was about to part. Its distances from the slab were held too, as a first relaxation slid away from that point or was otherwise unsound. ", "top_above_the_reactants_eV": {"clean": {"rev-vdW-DF2": 0.41, "r²SCAN+rVV10": 0.51, "optB88-vdW": 0.42, "RPBE": 0.37}}, "top_above_the_free_molecule_eV": {"clean": {"rev-vdW-DF2": -0.92, "r²SCAN+rVV10": -0.94, "optB88-vdW": -0.97, "RPBE": -0.2}}, "in_rev-vdW-DF2": {"apart": {"Al(CH3)2Cl*": "it lies clear of the slab; Al to a spectator's C", "Al(CH3)2*": "Al to 1 Al; Al to a spectator's C"}, "at_the_top": {"bonds_to_the_slab_Å": {"Cl10–Al(s)": [2.27]}, "own_bonds_Å": {"Al1–C2": 1.95, "Al1–C6": 1.95}, "bader_charge_e": -0.05, "bader_charges_e": {"Al1": 2.22, "C2": -0.73, "C6": -0.73, "Cl10": -0.82}, "work_function_eV": {"the_layer_alone": 4.17, "with_it": 4.12}, "wavenumbers_cm-1": "15 63 82 110 142 148 158 178 184 190 229 261 571 596 618 679 700 719 1176 1189 1386 1400 1402 1407 2916 2931 2993 3003 3039 3049", "to_the_nearest_spectators_Å": ["Al1–C(l) 2.12", "Al1–C(l) 2.54", "Cl10–H(l) 2.32", "Cl10–H(l) 2.58"], "structure_Å": "Al1 0.00 0.00 4.16; C2 1.27 1.13 5.11; H3 2.33 0.92 4.89; H4 1.12 0.99 6.19; H5 1.10 2.20 4.89; C6 -1.57 -0.75 5.04; H7 -2.12 -0.02 5.65; H8 -1.16 -1.52 5.72; H9 -2.29 -1.24 4.38; Cl10 0.07 2.04 2.02; Al(s) 0.23 1.74 -0.22; C(l) 0.67 -1.27 2.60; C(l) 0.94 -2.29 3.56; H(l) 1.92 3.42 1.97; H(l) -1.79 0.27 1.74"}}, "notes": ["Al(CH3)2Cl* is bound differently on the clean face (Al to 2 Al; Cl to 1 Al), so the two faces' values are of unlike states.", "Some of the clean face's values are from a cell of another width.", "The two faces' tops are bound in unlike ways, so their difference includes a change of path."], "doubts": ["The barrier to getting through the layer from the gas has no estimate here, and may be what limits this step.", "Some of these results are doubtful; see the notes after them."], "notes_on_the_results": {"doubts": ["Al(CH3)2Cl*, with the layer, moves an atom of the slab by about 0.87 Å, so it doesn't simply lie on the face as that was cut.", "In rev-vdW-DF2 2 of 5 starts of Al(CH3)2Cl* didn't stay as they were. The lowest of those bonded to a spectator, or changed or pushed off one, 0.04 eV above the given state.", "Al(CH3)2*, with the layer, moves an atom of the slab by about 0.77 Å, so it doesn't simply lie on the face as that was cut.", "In rev-vdW-DF2 3 of 4 starts of Al(CH3)2* didn't stay as they were. The lowest of those bonded to a spectator, or changed or pushed off one, 1.03 eV below the given state, which may be short-lived.", "The top, with the layer, moves an atom of the slab by about 0.77 Å, so it doesn't simply lie on the face as that was cut.", "Another path has a saddle in rev-vdW-DF2, at +1.54 eV from this top."]}, "run_times": ["a search for a fragment's layers with the learned potential PET-MAD (260 atoms): 10,960 s on 16 vCPUs (AMD EPYC).", "anneals by molecular dynamics, and relaxations with a learned potential, and not DFT (180 atoms): 95 s on one shared H100.", "relaxations with a learned potential, and not DFT (180 atoms): 2 s on one shared H100.", "rev-vdW-DF2 relaxation of a slab in our DFT code, 5 runs (180 atoms): 311 to 706 s each on 16 vCPUs (AMD EPYC).", "rev-vdW-DF2 single point on a slab in our DFT code, with a search for lower electronic states, 4 runs (180 to 190 atoms): 63 to 928 s each on 16 vCPUs (AMD EPYC, Intel Xeon).", "a search for a fragment's poses with the learned potential PET-MAD (120 atoms): 1,114 s on 16 vCPUs (AMD EPYC).", "a search for a step's saddles with the learned potential PET-MAD, 3 runs (120 to 190 atoms): 905 to 4,241 s each on 16 vCPUs (AMD EPYC, Intel Xeon).", "a search for a fragment's poses among spectators with the learned potential PET-MAD (190 atoms): 4,610 s on 16 vCPUs (AMD EPYC).", "rev-vdW-DF2 search for a saddle and its ends in our DFT code, with the learned potential PET-MAD choosing the steps, 4 runs (190 atoms): 3,697 to 9,747 s each on 16 vCPUs (AMD EPYC, Intel Xeon).", "r²SCAN+rVV10 single point on a slab in our DFT code, with a search for lower electronic states, 2 runs (180 to 190 atoms): 354 to 428 s each on 16 vCPUs (AMD EPYC, Intel Xeon).", "optB88-vdW single point on a slab in our DFT code, with a search for lower electronic states, 2 runs (180 to 190 atoms): 110 to 135 s each on 16 vCPUs (AMD EPYC).", "RPBE single point on a slab in our DFT code, with a search for lower electronic states, 2 runs (180 to 190 atoms): 119 to 254 s each on 16 vCPUs (AMD EPYC, Intel Xeon).", "rev-vdW-DF2 relaxation of a held top in our DFT code, with the learned potential PET-MAD choosing the steps, 3 runs (190 atoms): 168 to 456 s each on 16 vCPUs (AMD EPYC, Intel Xeon).", "rev-vdW-DF2 force constants of an adsorbate by finite differences in our DFT code, 2 runs (190 atoms): 884 to 1,575 s each on 16 vCPUs (AMD EPYC, Intel Xeon)."]}